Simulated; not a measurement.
{"formula": "C12H8MnN2Se3Sn", "space_group": "P-1", "property": "orbital make-up of the electronic states", "method": {"name": "r²SCAN+rVV10, with Löwdin's projections of the states", "program": "our DFT code", "known_error": "In our tests on 61 crystals, our DFT code and VASP agreed within 0.05 eV on a centre and 1 point on a share nine times in ten, but another choice of orbitals often changes a share by 10 to 60% of itself, and typically moves a centre by 0.1 eV, or by 0.3 for an early metal's d and 0.7 for a metal's p."}, "notes": ["Our DFT code projects the states on free atoms' orbitals, made orthogonal by Löwdin's method, and our own script averages over energy, so counts and shares are approximate.", "A shell's centre is the mean energy of the middle 80% of its filled states, over all its element's atoms, and its marks are the means around their 10% and 90% points. Its count includes its share of the bonds, so a formally empty shell has one too.", "Energies are from the valence-band top, and states are counted down to −12 eV, or −17 for Sn 5s. A shell may have gaps between its marks, so its centre is a mean and needn't be a level. Weight in a distant band can pull a mark far out, and the centre too.", "The shares of the highest filled and the lowest empty state are means over any states that are degenerate with them. Those within 0.3 eV can differ, since a flatter band nearby can outweigh that state.", "The rest of the states lies in shells that aren't named, such as most elements' outer s, or in no orbital, as between the atoms. Most metals' empty p shells aren't projected on, so their neighbours' counts and shares take in part of that weight.", "These states are calculated without spin–orbit coupling, which would split Se 4p and Sn 5p.", "The remaining notes are on the crystal's structure and ground state.", "Without a U, the gap in r²SCAN+rVV10 of a compound with moments on an open d shell can be several times too narrow.", "r²SCAN+rVV10 can choose the wrong magnetic order, or give one to a crystal that really has none."], "caution": "Some of these results are doubtful; see the notes after them.", "structure": {"cell": {"a": 9.719, "b": 10.041, "c": 10.085, "alpha": 117.22, "beta": 112, "gamma": 96.56}, "sites": [["N", "2i", 0.0287, 0.1584, 0.4112], ["N", "2i", 0.1837, 0.3298, 0.7548], ["H", "2i", 0.0892, 0.1276, 0.9953], ["H", "2i", 0.1106, 0.7818, 0.1479], ["H", "2i", 0.1325, 0.8823, 0.8168], ["H", "2i", 0.2277, 0.5197, 0.9843], ["H", "2i", 0.3209, 0.8325, 0.4197], ["H", "2i", 0.4349, 0.4569, 0.1587], ["H", "2i", 0.4633, 0.9894, 0.7345], ["H", "2i", 0.5038, 0.2197, 1.0116], ["Mn", "2i", 0.0156, 0.3878, 0.5866], ["Sn", "2i", 0.3174, 0.5206, 0.458], ["C", "2i", 0.0216, 0.0621, 0.8576], ["C", "2i", 0.0472, 0.9255, 0.7581], ["C", "2i", 0.0888, 0.8879, 0.2218], ["C", "2i", 0.1369, 0.1092, 0.4905], ["C", "2i", 0.1729, 0.9746, 0.4005], ["C", "2i", 0.2198, 0.2008, 0.6728], ["C", "2i", 0.2601, 0.4171, 0.9235], ["C", "2i", 0.2934, 0.9342, 0.4923], ["C", "2i", 0.3363, 0.1558, 0.76], ["C", "2i", 0.372, 0.0212, 0.6655], ["C", "2i", 0.3757, 0.3806, 0.0208], ["C", "2i", 0.4136, 0.2496, 0.939], ["Se", "2i", 0.0949, 0.4828, 0.2047], ["Se", "2i", 0.2272, 0.6357, 0.6779], ["Se", "2i", 0.4107, 0.2844, 0.4298]], "relaxed_in": "r²SCAN+rVV10", "starting_structure": "a measured one from the Crystallography Open Database"}, "values": {"filled_shells": {"N 2p": {"electrons_per_atom": 3.3, "centre_eV": -5.54, "lower_mark_eV": -9.1, "upper_mark_eV": -2.7}, "H 1s": {"electrons_per_atom": 0.6, "centre_eV": -6.98, "lower_mark_eV": -10.0, "upper_mark_eV": -4.5}, "Mn 3d": {"electrons_per_atom": 5.3, "centre_eV": -2.57, "lower_mark_eV": -4.0, "upper_mark_eV": -0.7}, "Sn 5s": {"electrons_per_atom": 1.2, "centre_eV": -8.34, "lower_mark_eV": -13.8, "upper_mark_eV": -6.3}, "Sn 5p": {"electrons_per_atom": 1.5, "centre_eV": -3.45, "lower_mark_eV": -4.3, "upper_mark_eV": -2.3}, "C 2p": {"electrons_per_atom": 2.6, "centre_eV": -6.11, "lower_mark_eV": -9.7, "upper_mark_eV": -2.6}, "Se 4p": {"electrons_per_atom": 4.7, "centre_eV": -2.25, "lower_mark_eV": -4.7, "upper_mark_eV": -0.9}}, "shares_within_0.3_eV_of_the_valence_band_top_percent": {"Se 4p": 45, "Mn 3d": 36, "N 2p": 9, "C 2p": 3, "H 1s": 1, "the rest": 5}, "shares_within_0.3_eV_of_the_conduction_band_bottom_percent": {"C 2p": 66, "N 2p": 23, "Mn 3d": 4, "Se 4p": 2, "the rest": 4}, "shares_of_the_highest_filled_state_percent": {"Se 4p": 47, "Mn 3d": 36, "N 2p": 9, "C 2p": 3, "H 1s": 1, "the rest": 5}, "shares_of_the_lowest_empty_state_percent": {"C 2p": 65, "N 2p": 22, "Mn 3d": 6, "Se 4p": 1, "the rest": 5}}, "ground_state": {"method": "r²SCAN+rVV10", "program": "our DFT code", "energy_above_hull_meV_per_atom": 157, "magnetic_order": "antiferromagnetic"}, "notes_on_the_results": {"notes": ["What a shell has below the lowest energy that is counted, as in the 2s bands of N, O and F, is left out, so its count can be short. That limit may run through a band here, so the marks and centres of H 1s may depend on it."]}, "run_times": {"this_property": ["Our DFT code, r²SCAN+rVV10 single point with density of states (54 atoms, 36 k-points, 7×7×7 k-mesh for the density of states, spin-polarised): 17 min on 16 vCPUs (AMD EPYC)."]}}